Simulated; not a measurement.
{"formula": "Tl2Cu2PuSe4", "space_group": "C2/m", "property": "plasma frequency and Fermi velocity", "method": {"name": "r²SCAN+rVV10", "program": "The DFT code and BoltzTraP2 26.3.1", "known_error": "In our tests on 28 metals, its plasma frequencies missed the measured ones by 13% in the median and were mostly too high, most of all in the magnets Fe and FeSn, at 1.7 and 2.6 times the measured."}, "notes": ["BoltzTraP2 interpolated the bands from 396 irreducible k-points. The sums over the Fermi surface are at 300 K, without spin–orbit coupling. The plasma frequency is Drude's, unscreened. All electrons are taken to have one mean free path λ, which isn't calculated. Correlations that make electrons heavier are left out.", "In reality an actinide's 5f bands are much changed by spin–orbit coupling and by correlation, which are left out, so these figures are only a rough guide wherever those bands reach the Fermi level.", "These are the figures of the magnetic order that is given, and can change much with that order.", "The remaining notes are on the crystal's structure and ground state.", "A partly filled 5f shell has several states in r²SCAN, and a calculation can end in one that is up to 0.1 eV per atom above the lowest, with another gap and another ranking of the magnetic orders.", "r²SCAN puts the filled 5f levels of plutonium too high and the empty ones too low, which can close a gap.", "r²SCAN+rVV10 can give a metal moments that are too large, or that the real one lacks, and can choose the wrong order."], "caution": "Some of these results are doubtful; see the notes after them.", "structure": {"cell": {"a": 14.594, "b": 4.007, "c": 7.919, "beta": 108.89}, "sites": [["Tl", "4i", 0.1371, 0, 0.5618], ["Cu", "4i", 0.3163, 0, 0.0085], ["Pu", "2a", 0, 0, 0], ["Se", "4i", 0.2019, 0, 0.1829], ["Se", "4i", 0.4757, 0, 0.2371]], "relaxed_in": "r²SCAN+rVV10", "starting_structure": "a calculated one from the Alexandria database"}, "values": {"plasma_frequency_eV": 0.67, "rms_fermi_velocity_1e5_m_per_s": 1.04, "resistivity_times_mean_free_path_1e-16_ohm_m2": 164, "lowest_plasma_frequency_eV": 0.06, "highest_plasma_frequency_eV": 1.06, "resistivity_times_mean_free_path_along_best_axis_1e-16_ohm_m2": 75.1, "resistivity_times_mean_free_path_along_worst_axis_1e-16_ohm_m2": null}, "ground_state": {"method": "r²SCAN+rVV10", "program": "dft", "energy_above_hull_meV_per_atom": 0, "magnetic_order": "antiferromagnetic", "kind_of_order_is_decided_in_this_method": false}, "notes_on_the_results": {"notes": ["The plasma frequency is 1.06 eV along b, 0.47 along a and 0.06 normal to the ab plane, with a root mean square of 0.67. On their own k-mesh, these sums have 0.39 states per eV and atom at the Fermi level.", "The resistivity times λ is 75.1 × 10⁻¹⁶ Ω m² along b, 207 along a and 6100 normal to the ab plane, with a harmonic mean of 164. A product of over 999 isn't given as a value, since it is only rough, and the k-mesh's noise can make it far too low.", "A plasma frequency under 0.2 eV may be mostly the k-mesh's noise.", "The remaining notes are on the crystal's structure and ground state.", "The ground state's moments on plutonium are the spins alone, without the orbital moments that spin–orbit coupling brings. The real moments on plutonium, and their order, may be quite different, or they may vanish.", "The magnetic order is undecided, since the lowest states are too close to rank with confidence."]}, "run_times": {"this_property": ["r²SCAN+rVV10 single point with band energies, 5 runs (18 atoms, 216 k-points, spin-polarised): from 3.5 min (bands at 148 k-points) to 20 min (bands at 320 k-points) on 16 vCPUs, summing to 50 min.", "BoltzTraP2, band interpolation and Boltzmann transport, 3 runs (18 atoms, 14 bands): from 3 s (64 irreducible k-points) to 4 s (396 irreducible k-points) on 4 vCPUs, summing to 10 s.", "Together these used 13 vCPU-hours."]}}